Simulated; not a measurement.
{"formula": "FeCO3", "space_group": "R-3c", "property": "relaxed structure and ground state", "method": {"name": "rVV10", "program": "VASP 6.6.1", "in_general": "The crystal is relaxed with density functional theory in VASP, a plane-wave PAW code, using rVV10, a nonlocal van der Waals functional, with spin. DFT starts from a learned potential's guess (PET-MAD or PET-OMat) where that lies near the starting structure, and from the starting structure too where the guess goes far. A few collinear magnetic orders are tried wherever a moment survives, and the relaxation keeps the starting symmetry unless such an order lowers it. All this is at 0 K, for perfectly ordered crystals, without zero-point energy, spin–orbit coupling or a Hubbard U. VASP gives the energies, forces and stresses, and our own optimiser moves the atoms and the cell, with the stress corrected for the finite cutoff.", "caveats": ["This functional's exchange is a GGA's, which makes a magnetic insulator's gap far too narrow, or closes it. In our test rev-vdW-DF2 gave NiCl₂ 1.0 eV, where HSE06 gave 4.2."]}, "notes": ["This functional's exchange is a GGA's, which makes a magnetic insulator's gap far too narrow, or closes it. In our test rev-vdW-DF2 gave NiCl₂ 1.0 eV, where HSE06 gave 4.2."], "caution": "Some of these results are doubtful; see the notes after them.", "structure": {"cell": {"a": 4.725, "c": 15.304}, "sites": [["Fe", "6b", 0, 0, 0], ["C", "6a", 0, 0, 0.25], ["O", "18e", 0.2752, 0, 0.25]], "relaxed_in": "rVV10", "starting_structure": "a measured one from the Crystallography Open Database", "before_relaxation": {"space_group": "R-3c", "cell": {"a": 4.687, "c": 15.383}, "sites": [["Fe", "6b", 0, 0, 0], ["C", "6a", 0, 0, 0.25], ["O", "18e", 0.2743, 0, 0.25]]}}, "values": {"volume_Å3_per_atom": 9.86, "density_g_per_cm3": 3.9, "formation_energy_eV_per_atom": -1.305, "band_gap_eV": 0.4, "least_direct_gap_eV": 0.4, "magnetic_order": "antiferromagnetic", "net_spin_moment_μB_per_formula_unit": 0.0, "largest_atomic_spin_moment_μB": 3.35}, "measured": ["Measured at an unlisted temperature: a = 4.687 Å and c = 15.383 Å (Elliot, Acta Crystallographica B, 2010; COD 2104746). The relaxed volume is 1.1% larger. In the measured cell, the relaxed fractional coordinates put every atom within 0.01 Å of its measured place."], "notes_on_the_results": {"notes": ["Relaxed FeCO₃: space group R-3c, 10 atoms in the primitive cell, 9.86 Å³ per atom, 3.90 g/cm³", "Neighbours: Fe has 6 O at 2.15 Å [FeO₆ octahedron]. C has 3 O at 1.30 Å. O has 1 C at 1.30 Å and 2 Fe at 2.15 Å. The shortest Fe–Fe distance is 3.73 Å.", "Formation energy: −1.305 eV per atom, from ferromagnetic bcc Fe (space group Im-3m), graphite (space group P6_3/mmc) and O₂ molecules.", "Magnetism: undecided, since the states that were compared may fill their orbitals differently. The results here are for the one that ends lowest, which is antiferromagnetic, with no net moment. Spins are opposed in 1/3 of the Fe–Fe pairs at 3.73 Å and in 2/3 at 4.73 Å. The spins form alternating (012) layers, 3.6 Å apart. The moments within atomic spheres, whose radii are about 0.4 of each atom's shortest bond and so grow with it, are Fe ±3.35; O ±0.04 and 0.00 μB.", "This is the lowest state found from 11 collinear starts. On the structure relaxed from parallel spins, rougher runs with fewer k-points give the states these energies in meV per Fe, by the share of Fe–Fe pairs that are opposed: this order (1/3 at 3.72 Å and 2/3 at 4.75 Å), −68; 2/3 at 3.72 Å and 2/3 at 4.75 Å, −60; half at 3.72 Å and 2/3 at 4.75 Å, −53; parallel, 0; all at 3.72 Å and none at 4.75 Å, +18.9. With each relaxed and with the full k-points, this state lies 75 meV per Fe below parallel spins. The list leaves out further states, from +8.5 up. In the list, the states at 0 and +18.9 are metals.", "The starting symmetry leaves electrons in a partly filled degenerate level, which this order's lower symmetry splits. Parallel spins weren't found with it split alike, so the difference between the two isn't a coupling of spins alone, and isn't counted as one.", "This order strains the crystal by up to 1.1% and shifts atoms by up to 0.02 Å, which is averaged out in the structure above. Before that averaging, Fe has 6 O (2 at 2.13, 2 at 2.15 and 2 at 2.17 Å).", "Band gap (rVV10): 0.40 eV, direct. That is in the zone of the magnetic cell, which is twice as large as the crystal's primitive cell and folds its bands."]}, "run_times": {"this_calculation": ["VASP, rVV10 single point, 13 runs (10 atoms): from 29 s (196 k-points, light settings) to 15 min (192 k-points, spin-polarised) on 16 vCPUs, summing to 34 min.", "VASP, rVV10 single point, 7 runs (20 atoms, spin-polarised): from 68 s (98 k-points, light settings) to 23 min (100 k-points) on 32 vCPUs, summing to 61 min.", "The learned potential PET-OMat, finite-difference Hessian to precondition DFT's relaxation, 6 runs: from 8 s to 8 s (both of those: 10 atoms) on 4 vCPUs (AMD EPYC), summing to 48 s.", "VASP, rVV10 relaxation, 4 runs (10 atoms, spin-polarised): from 5.2 min (200 k-points, 4 steps) to 29 min (200 k-points, 5 steps) on 16 vCPUs, summing to 61 min.", "VASP, rVV10 relaxation, 2 runs (20 atoms, spin-polarised): 12 min (60 k-points, 4 steps) and 19 min (50 k-points, 5 steps) on 32 vCPUs.", "VASP, rVV10 single point with band energies (20 atoms, 100 k-points, bands at 255 k-points, spin-polarised): 22 min on 32 vCPUs (AMD EPYC).", "Together these used 86 vCPU-hours."]}}